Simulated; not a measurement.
{"formula": "HfTi2Rh5", "space_group": "Pbam", "property": "relaxed structure and formation energy", "method": {"name": "r²SCAN", "program": "dft", "known_error": "On alloys and other crystals with few anions or none in our tests, it missed measured formation enthalpies by 0.05 eV per atom and volumes by 1.5% on average. Its competing phases and elements may have used any of our builds. Put on one zero, their energies agreed within 0.13 meV per atom in nine of ten, but about one magnetic run in fifty ended in another state."}, "notes": ["A learned potential took the relaxation's first steps, and DFT finished it. No distortion of lower symmetry was looked for, except any that an order of spins or orbitals brings, so the crystal may be unstable against one.", "The values with spin–orbit coupling rest on a further run, with no atom moved. All the others leave it out.", "The hull is built from a list of measured and predicted phases of these elements, in the same method. Most of those were relaxed by a learned potential and then loosely by DFT, which in a few left the potential's cell as it was.", "In our tests the cohesive energies of 22 transition metals missed by 0.4 eV per atom on average, and a compound carries its elements' errors in proportion.", "The states at the Fermi level are averaged over about 0.1 eV.", "A label such as Rh1 counts that element's sites, in the structure's order.", "The formation energy is relative to hcp Hf, ω-Ti (lower in r²SCAN than its usual form) and fcc Rh.", "Our list of phases has no other structure of this formula, so none was compared."], "structure": {"cell": {"a": 5.46, "b": 10.633, "c": 4.144}, "sites": [["Hf", "2a", 0, 0, 0], ["Ti", "4h", 0.1582, 0.3535, 0.5], ["Rh", "2c", 0, 0.5, 0], ["Rh", "4g", 0.1007, 0.7588, 0], ["Rh", "4h", 0.1975, 0.1121, 0.5]], "relaxed_in": "r²SCAN", "before_relaxation": {"source": "a calculated one from the Alexandria database", "space_group": "Pbam", "cell": {"a": 5.498, "b": 10.728, "c": 4.166}, "sites": [["Hf", "2a", 0, 0, 0], ["Ti", "4h", 0.1599, 0.3534, 0.5], ["Rh", "2c", 0, 0.5, 0], ["Rh", "4g", 0.098, 0.7587, 0], ["Rh", "4h", 0.1977, 0.1118, 0.5]]}}, "values": {"formation_energy_eV_per_atom": -0.816, "energy_above_hull_meV_per_atom": 70, "cohesive_energy_eV_per_atom": 6.18, "band_gap_eV": 0.0, "states_at_fermi_level_per_eV_per_atom": 0.46, "unenhanced_sommerfeld_coefficient_mJ_per_K2_per_mol_of_atoms": 1.08, "density_g_per_cm3": 10.89, "volume_Å3_per_atom": 15.03, "magnetic_order": "none", "formation_energy_with_spin_orbit_eV_per_atom": -0.817, "band_gap_with_spin_orbit_eV": 0.0, "states_at_fermi_level_with_spin_orbit_per_eV_per_atom": 0.46, "dimensions_of_bonding": 3, "is_polar": false, "nearest_neighbours_Å": {"Ti–Rh": 2.54, "Hf–Rh": 2.62}, "neighbours": {"Hf": "8 Rh (6 at 2.62 and 2 at 2.73 Å) and 4 Ti at 3.19 Å", "Ti": "10 Rh at 2.54 to 2.97 Å and 2 Hf at 3.19 Å", "Rh1": "2 Hf at 2.73 Å, 4 Ti at 2.73 Å and 6 Rh (2 at 2.81 and 4 at 2.91 Å) [cuboctahedron]", "Rh2": "1 Hf at 2.62 Å, 4 Ti (2 at 2.65 and 2 at 2.78 Å) and 7 Rh at 2.74 to 2.97 Å", "Rh3": "4 Ti at 2.54 to 2.97 Å, 2 Hf at 2.62 Å and 6 Rh (2 at 2.82, 2 at 2.91 and 2 at 2.97 Å)"}, "shortest_distances_of_other_pairs_Å": {"Ti–Ti": 3.51}, "lowest_mixture_of_other_formulas": [{"formula": "Ti3Rh5", "space_group": "Pbam", "share_of_atoms": 0.5, "formation_energy_eV_per_atom": -0.838, "structure_is_from": "the Materials Project"}, {"formula": "Hf2TiRh5", "space_group": "Pbam", "share_of_atoms": 0.5, "formation_energy_eV_per_atom": -0.936, "structure_is_by_analogy": true}], "energy_above_that_mixture_meV_per_atom": 70}, "notes_on_the_results": {"notes": ["No lower state came from starting with parallel spins."]}, "run_times": {"relaxation_and_ground_state": ["The learned potential PET-MAD, first guess at the structure, which DFT may not use (16 atoms): 11 s on 4 vCPUs (Intel Xeon).", "r²SCAN single point, 2 runs (16 atoms): 47 s (48 k-points, spin-polarised) and 53 s (140 k-points, light settings) on 4 vCPUs (Intel Xeon).", "r²SCAN single point, 3 runs (16 atoms): from 19 s (140 k-points, spin-polarised, light settings) to 23 s (378 k-points) on 16 vCPUs (Intel Xeon), summing to 65 s.", "r²SCAN relaxation (16 atoms, 168 k-points, 7 steps): 31 s on 16 vCPUs (Intel Xeon).", "r²SCAN single point with band energies (16 atoms, 180 k-points, bands at 183 k-points): 28 s on 16 vCPUs (Intel Xeon).", "r²SCAN single point with density of states (16 atoms, 108 k-points, 864-point k-mesh for the density of states): 23 s on 16 vCPUs (Intel Xeon).", "r²SCAN+SOC single point with density of states (16 atoms, 108 k-points, 864-point k-mesh for the density of states): 1.8 min on 16 vCPUs (Intel Xeon).", "Together these used 75 vCPU-minutes."]}}